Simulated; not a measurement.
{"formula": "Rb2RhS2", "space_group": "Immm", "property": "band gap", "method": {"name": "HSE06, without phonons or spin–orbit coupling", "program": "dft", "known_error": "In our one test on a magnet of a 4d or 5d metal HSE06's gap was about 2 eV wider than the measured one, and in 44 magnetic insulators of 3d metals it missed by 0.7 eV on average."}, "notes": ["Whether the gap is direct is judged in the zone of the magnetic cell, which is 4 times as large as the crystal's primitive cell and folds its bands.", "An atomic sphere holds only a third to three quarters of a 4d or 5d ion's spin.", "The remaining notes are on the crystal's structure and ground state.", "r²SCAN+rVV10 can choose the wrong magnetic order, or give one to a crystal that really has none."], "caution": "Some of these results are doubtful; see the notes after them.", "structure": {"cell": {"a": 3.626, "b": 7.291, "c": 9.74}, "sites": [["Rb", "4i", 0, 0, 0.3131], ["Rh", "2b", 0, 0.5, 0.5], ["S", "4g", 0, 0.2057, 0]], "relaxed_in": "r²SCAN+rVV10", "starting_structure": "a calculated one from the Alexandria database"}, "values": {"band_gap_eV": 1.36, "gap_type": "indirect, but nearly direct", "least_direct_gap_eV": 1.39, "sizes_of_the_largest_moments_within_atomic_spheres_μB": {"Rh": 0.64}}, "ground_state": {"method": "r²SCAN+rVV10", "program": "dft", "energy_above_hull_meV_per_atom": 19, "band_gap_eV": 0.29, "magnetic_order": "antiferromagnetic"}, "notes_on_the_results": {"notes": ["HSE06 can hold up moments and open a false gap in a compound of a 4d or 5d metal that is really a metal, as many ruthenates and molybdates are.", "The remaining notes are on the crystal's structure and ground state.", "In its magnetic order, a distortion strains the crystal by up to 0.4% and shifts atoms by up to 0.01 Å, which is averaged out in the structure that is given.", "Calculated moments can open a gap as narrow as this crystal's in one that is really a metal, as r²SCAN's do in TaSe₂, though a real gap may also be wider.", "The ground state leaves out spin–orbit coupling, which is strong on Rh, and can change or remove the moments, and with them the order and any gap."]}, "run_times": {"this_property": ["HSE06 single point with band energies, 3 runs (20 atoms, 18 k-points, spin-polarised): from 80 s (bands at 7 k-points) to 97 s (bands at 15 k-points) on 32 vCPUs (Intel Xeon), summing to 4.3 min."]}}